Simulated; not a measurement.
{"formula": "KWCl6", "space_group": "C2/c", "property": "orbital make-up of the electronic states", "method": {"name": "r²SCAN+U+rVV10 (U = 3 eV on W), with Löwdin's projections of the states", "program": "our DFT code", "known_error": "In our tests on eleven compounds of Cr to Ni, VASP's U, which acts on other orbitals than our DFT code's, gave the d states 1 to 9 points more of the valence edge, in one made the lowest empty state another band's, and moved the d states' centre up by up to 0.4 eV and the anion's p down by up to 0.6 in the five where those were compared, while another choice of orbitals often changes a share by 10 to 60% of itself."}, "notes": ["Our DFT code projects the states on free atoms' orbitals, made orthogonal by Löwdin's method, and our own script averages over energy, so counts and shares are approximate.", "A shell's centre is the mean energy of the middle 80% of its filled states, over all its element's atoms, and its marks are the means around their 10% and 90% points. Its count includes its share of the bonds, so a formally empty shell has one too.", "Energies are from the valence-band top, and states are counted down to −17 eV. A shell may have gaps between its marks, so its centre is a mean and needn't be a level. Weight in a distant band can pull a mark far out, and the centre too.", "The U lowers the filled states of the shell that it acts on and raises the empty ones, so these figures depend on its size.", "The shares of the highest filled and the lowest empty state are means over any states that are degenerate with them. Those within 0.3 eV can differ, since a flatter band nearby can outweigh that state.", "The rest of the states lies in shells that aren't named, such as most elements' outer s, or in no orbital, as between the atoms. Most metals' empty p shells aren't projected on, so their neighbours' counts and shares take in part of that weight.", "These states are calculated without spin–orbit coupling, which would split W 5d.", "The remaining notes are on the crystal's structure and ground state.", "The magnetic orders were compared without spin–orbit coupling, which is strong on W, and can change which is lowest.", "r²SCAN+U+rVV10 can choose the wrong magnetic order, or give one to a crystal that really has none.", "A U can give moments to a compound with one d electron that really has none, as it does the metal SrVO₃, and VO₂, whose ions really pair."], "caution": "The crystal's structure or ground state is in some doubt; see the notes after the results.", "values": {"filled_shells": {"K 3p": {"electrons_per_atom": 6.0, "centre_eV": -12.38, "lower_mark_eV": -12.4, "upper_mark_eV": -12.3}, "W 5d": {"electrons_per_atom": 4.1, "centre_eV": null, "lower_mark_eV": null, "upper_mark_eV": -1.2}, "Cl 3p": {"electrons_per_atom": 5.4, "centre_eV": -2.5, "lower_mark_eV": -4.6, "upper_mark_eV": -1.1}}, "shares_within_0.3_eV_of_the_valence_band_top_percent": {"Cl 3p": 56, "W 5d": 41, "the rest": 3}, "shares_within_0.3_eV_of_the_conduction_band_bottom_percent": {"W 5d": 66, "Cl 3p": 31, "the rest": 3}, "shares_of_the_highest_filled_state_percent": {"Cl 3p": 58, "W 5d": 41, "the rest": 2}, "shares_of_the_lowest_empty_state_percent": {"W 5d": 68, "Cl 3p": 29, "the rest": 3}}, "structure": {"cell": {"a": 11.515, "b": 6.183, "c": 11.706, "beta": 101.28}, "sites": [["K", "4e", 0, 0.082, 0.25], ["W", "4c", 0.25, 0.25, 0], ["Cl", "8f", 0.0771, 0.4017, 0.8957], ["Cl", "8f", 0.1454, 0.0644, 0.5298], ["Cl", "8f", 0.2094, 0.399, 0.1726]], "relaxed_in": "r²SCAN+U+rVV10 (U = 3 eV on W)", "starting_structure": "a calculated one from the Materials Project"}, "ground_state": {"method": "r²SCAN+U+rVV10", "program": "our DFT code", "energy_above_hull_meV_per_atom": 0, "magnetic_order": "antiferromagnetic"}, "notes_on_the_results": {"notes": ["Part of W 5d lies far down, among the s bands, which pull its lower mark down to −10.4 eV, and can pull its centre too, which comes out at −4.21 eV, so neither is given as a value.", "The highest energy at which K 3p holds most of the states is −12.33 eV, and the next band begins 6.95 eV above that.", "The remaining notes are on the crystal's structure and ground state.", "The electrons with a U may settle in several states, and this is the lowest that a search found in this cell.", "The gap in r²SCAN+U+rVV10 may be too narrow, but a U on Mo or W can also open a gap in a crystal that is really a metal."]}, "run_times": {"this_property": ["Our DFT code, r²SCAN+U+rVV10 single point with density of states (32 atoms, 36 k-points, 225-point k-mesh for the density of states, spin-polarised): 5.6 min on 16 vCPUs (Intel Xeon)."]}}